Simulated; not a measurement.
{"formula": "KAgMnBr5", "space_group": "C2/c", "property": "Bader charges", "method": {"name": "r²SCAN+U+rVV10 (U = 1.7 eV on Mn), with Bader's analysis of the density", "program": "our DFT code", "known_error": "In our tests on over 100 crystals, our DFT code's and VASP's mean charges of an element differed by 0.01 e in the median, and by about 0.3 e at most, in perchlorates, where our DFT code's match a calculation with all the electrons."}, "notes": ["Sites are numbered by element in the order of the structure's list, and are given only where an element's atoms differ by 0.05 e or more.", "A Bader charge is not an oxidation state: in a salt it's usually smaller, and in an alloy it also counts how the atoms share the space.", "Our own script averages the atoms' charges, and gives any maximum of the density on a bond between two like atoms of a non-metal or metalloid to those atoms.", "Electrons between the atoms, as in an electride, count as an atom's unless the density has a maximum there.", "The remaining notes are on the crystal's structure and ground state.", "r²SCAN+U+rVV10 can choose the wrong magnetic order, or give one to a crystal that really has none."], "caution": "The crystal's structure or ground state is in some doubt; see the notes after the results.", "structure": {"cell": {"a": 8.834, "b": 12.707, "c": 9.49, "beta": 111.28}, "sites": [["K", "4e", 0, 0.339, 0.25], ["Ag", "4a", 0, 0, 0], ["Mn", "4e", 0, 0.6715, 0.25], ["Br", "4e", 0, 0.0774, 0.25], ["Br", "8f", 0.1124, 0.2153, 0.6006], ["Br", "8f", 0.184, 0.4479, 0.951]], "relaxed_in": "r²SCAN+U+rVV10 (U = 1.7 eV on Mn)", "starting_structure": "a calculated one from the Alexandria database"}, "values": {"mean_charges_e": {"K": 0.86, "Ag": 0.67, "Mn": 1.31, "Br": -0.57}, "charges_of_unlike_sites_e": {"Br1": -0.38, "Br2": -0.65, "Br3": -0.58}, "mean_basin_volumes_Å3": {"K": 22.3, "Ag": 18.2, "Mn": 15.0, "Br": 38.4}}, "ground_state": {"method": "r²SCAN+U+rVV10", "program": "our DFT code", "energy_above_hull_meV_per_atom": 70, "magnetic_order": "antiferromagnetic"}, "notes_on_the_results": {"notes": ["The remaining notes are on the crystal's structure and ground state.", "The crystal comes out as a metal with its U, which suits insulators: a U favours moments, and an order of charges or orbitals that would open a gap can be missed."]}, "run_times": {"this_property": ["Our DFT code, r²SCAN+U+rVV10 single point with Bader charges (32 atoms, 96 k-points, spin-polarised): 5.9 min on 16 vCPUs (Intel Xeon)."]}}